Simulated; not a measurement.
{"formula": "Cs3Bi2Br9", "space_group": "P-3m1", "property": "point defect", "of": {"defect": "Gd on Bi's site"}, "method": {"name": "HSE06 supercell at one k-point, with the atoms held where r²SCAN+rVV10 left them after a search in PBEsol, and corrected for its size, with the 4f electrons of Gd held in the core, as many as Gd³⁺ has", "program": "VASP 6.6.1, with our DFT code for the band gap and the permittivities, and pydefect 0.10.1 for the correction", "known_error": "This sort of defect wasn't checked systematically, but donors' levels deeper than 0.1 eV were 0.3 eV from measured ones on average, and anion vacancies' 0.5 eV; any level at which the 4f shell of Gd gains or loses an electron is missing, and so is any charge that needs one."}, "notes": ["Charges from +2 to −2 were calculated, in a supercell of 56 atoms whose images lie 9.8 Å apart. There, at one mean-value k-point, away from Γ, VASP relaxed 15 defect structures with PBEsol, and then, with r²SCAN+rVV10, the best at each charge that the defect held. A relaxation stops, often at its first step in the second functional, once it is predicted to gain under 4 meV more in the first or 8 meV in the second, and that gain is counted. One that runs out of steps may have up to 50 meV left. The size correction (after Kumagai and Oba) uses a static permittivity taken as 9.5 to 9.7 by axis. In our DFT code's perturbation theory with r²SCAN a polar vibration is too near zero in frequency to fix the permittivity, and that vibration is taken as real and very soft.", "An electron that might trap itself beside it wasn't sought.", "The remaining notes are on the crystal's structure and ground state.", "Without spin–orbit coupling, the gap in r²SCAN+rVV10 of a compound of Pb, Bi or Po can be far wider than the real one, as it is in PbTe and Bi₂Te₃.", "With spin–orbit coupling a gap in r²SCAN+rVV10 is usually too narrow, so it needn't be nearer the real one than the gap without."], "caution": "Some of these results are doubtful; see the notes after them.", "structure": {"cell": {"a": 7.896, "c": 9.798}, "sites": [["Cs", "1a", 0, 0, 0], ["Cs", "2d", "1/3", "2/3", 0.336], ["Bi", "2d", "1/3", "2/3", 0.8068], ["Br", "3e", 0.5, 0, 0], ["Br", "6i", 0.1638, 0.8362, 0.6593]], "relaxed_in": "r²SCAN+rVV10", "starting_structure": "a measured one from the Crystallography Open Database"}, "values": {"stable_charges": null, "transition_levels": null}, "ground_state": {"method": "r²SCAN+rVV10", "program": "our DFT code", "energy_above_hull_meV_per_atom": 0, "magnetic_order": "none"}, "notes_on_the_results": {"notes": ["VASP then ran HSE06 on two of the defect's structures and on the perfect cell, with the atoms held. Those are the states that were stable in r²SCAN or might become so, and the hybrid hasn't tested any other charge. The valence-band top is the perfect cell's highest level, moved by r²SCAN's step from its k-point to the true top, and the gap of 3.1 eV is HSE06's by our DFT code. These values leave out spin–orbit coupling, which narrows the ground state's gap by 0.85 eV.", "Its levels in HSE06 aren't settled, since the study in r²SCAN, with self-interaction taken out, traps a hole on it, and the hybrid binds it less than that study does, and by under 0.6 eV if at all, on a structure from that study.", "Counting from the valence-band top, the study from r²SCAN+rVV10's energies, in the same gap, has (+1/0) at 0.30 eV. That study's energy at a charge of +1 isn't plain r²SCAN's, whose self-interaction tends to spread a carrier. The trapped hole's energy is taken from its orbital, as calculated in the same structure without that carrier. Not all of that study's levels are settled.", "These further numbers aren't settled. By HSE06's own states, at +1 and 0, (+1/0) lies 0.51 eV inside the valence band, and the charge is 0 throughout the gap.", "Another form of this crystal is 4 meV per atom lower, so this one may be unstable to a distortion that this supercell can't hold."]}, "run_times": {"this_property": ["Our DFT code, r²SCAN single point, 2 runs (14 atoms): 8 s (18 k-points) and 23 s (100 k-points) on 4 vCPUs (AMD EPYC).", "Our DFT code, r²SCAN single point with band energies (14 atoms, 18 k-points, bands at 45 k-points): 11 s on 16 vCPUs (AMD EPYC).", "Our DFT code, r²SCAN single point with band energies (14 atoms, 18 k-points, bands at 15 k-points): 18 s on 4 vCPUs (AMD EPYC).", "Our DFT code, HSE06 single point with band energies (14 atoms, 18 k-points, bands at 2 k-points): 85 s on 16 vCPUs (Intel Xeon).", "Our DFT code, r²SCAN single point with band energies (14 atoms, 36 k-points, bands at 4 k-points): 14 s on 4 vCPUs (Intel Xeon).", "Our DFT code, r²SCAN DFPT Γ-point phonons, permittivity and Born charges with their ground state (14 atoms, 36 k-points, further k-points of its own for the field's response): 56 s on 16 vCPUs (Intel Xeon).", "pydefect, finite-size charge corrections, 17 runs: 2 to 6 s each on 4 vCPUs (AMD EPYC), summing to 45 s.", "Its runs, timed or not, include those on the perfect crystal, and the semilocal search for the defect's structures."]}}